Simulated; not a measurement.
{"formula": "Mg8Au2Ga3", "space_group": "Cmmm", "property": "Mössbauer parameters", "of": {"nucleus": "197Au"}, "method": {"name": "r²SCAN", "program": "dft", "known_error": "Those of linear gold(I) were 11 to 38% too small, and those of square-planar gold(III) up to 1.9 mm/s off, most of all where the measured one is near zero."}, "notes": ["Spin–orbit coupling is left out, which can move the gradients at and beside Au. In our tests it moved some heavy elements' by next to nothing, and Bi's in Bi₂Se₃ by over half.", "The line was fitted to shifts from −1.47 to +2.45 mm/s, so one outside that range may be further off."], "structure": {"cell": {"a": 9.11, "b": 13.06, "c": 4.556}, "sites": [["Mg", "4i", 0, 0.1288, 0], ["Mg", "4i", 0, 0.3668, 0], ["Mg", "8q", 0.2577, 0.3697, 0.5], ["Au", "4j", 0, 0.2519, 0.5], ["Ga", "2c", 0.5, 0, 0.5], ["Ga", "4g", 0.2493, 0, 0]], "relaxed_in": "r²SCAN", "starting_structure": "a calculated one from the Alexandria database"}, "values": {"sites": {"Au": {"isomer_shift_mm_per_s": null, "quadrupole_splitting_mm_per_s": 0.71, "Vzz_1e21_V_per_m2": 6.55, "asymmetry": 0.34, "Vzz_axis": "along b"}}}, "ground_state": {"method": "r²SCAN", "program": "dft", "energy_above_hull_meV_per_atom": 57, "magnetic_order": "none"}, "notes_on_the_results": {"notes": ["The parameters are for atoms at rest. Velocities are for the γ ray of 77.3 keV. The splitting has the sign of eQVzz, for the ground level's tabulated quadrupole moment Q of +547 mb (Stone, IAEA, INDC(NDS)-0833, 2021).", "At Au the isomer shift comes out as +6.06 mm/s.", "At Au, a coarser mesh of k-points changes the quadrupole splitting by 0.12 mm/s.", "By Löwdin's projections in the DFT code, Au's d orbitals hold 9.83 electrons, and dxy + dx²−y² − (dxz + dyz)/2 − dz² is +0.02, with z along the axis of Vzz. These counts move charge from anions to cations, so they compare only between sites with like neighbours, and to about 0.03 electron. A positive imbalance makes Vzz more positive, but uneven p orbitals, which aren't counted, often outweigh it.", "The isomer shift is against a source in Pt, from the density at the nucleus by a straight line that is fitted to the measured shifts of 12 sites. It misses those by nearly a fifth of their range, so the shift isn't given as a value."]}, "run_times": {"this_property": ["r²SCAN single point with electric field gradients (13 atoms, 686 k-points): 56 s on 4 vCPUs (Intel Xeon).", "r²SCAN single point with electric field gradients on a coarser k-mesh as a check (13 atoms, 336 k-points): 40 s on 4 vCPUs (Intel Xeon).", "r²SCAN single point (13 atoms, 336 k-points): 15 s on 16 vCPUs (AMD EPYC).", "Together these used 10 vCPU-minutes."]}}